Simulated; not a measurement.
{"formula": "MgSnN2", "space_group": "Pna2_1", "property": "refractive index and optical absorption", "method": {"name": "r²SCAN by independent particles, moved to HSE06's gap, without excitons, local fields, phonons or spin–orbit coupling", "program": "dft", "known_error": "In our tests on 54 crystals with direct gaps over 1.2 eV, it missed the refractive index measured below the gap by 3% on average, while Abbe numbers were about a quarter too high, and absorption near the edge was often only half the measured."}, "notes": ["The onsets share the error of HSE06's gap. In our tests on 150 semiconductors to which it gave 1 to 4 eV, HSE06 missed the measured gap by 0.3 eV on average, and was up to about 1 eV too narrow in ionic ones.", "The remaining notes are on the crystal's structure and ground state.", "The gap in r²SCAN is typically 20 to 30% too narrow, by our tests."], "values": {"refractive_index_at_long_wavelengths": 2.27, "electronic_permittivity": 5.15, "refractive_index_at_589_nm": 2.44, "refractive_index_at_589_nm_by_polarisation": {"along a": 2.44, "along b": 2.41, "along c": 2.49}, "birefringence_at_long_wavelengths": 0.038, "birefringence_at_589_nm": 0.08, "abbe_number": null, "onset_of_direct_absorption_at_1_per_μm_eV": 2.34, "onset_above_band_gap_eV": 0.06, "onset_of_direct_absorption_at_10_per_μm_eV": 3.16, "direct_absorption_at_589_nm_per_μm": 0, "efficiency_of_an_ideal_solar_cell_0.5_μm_thick_by_direct_absorption_percent": 15.5}, "structure": {"cell": {"a": 5.913, "b": 6.878, "c": 5.477}, "sites": [["Mg", "4a", 0.0831, 0.1245, 0], ["Sn", "4a", 0.0834, 0.6257, 0.0029], ["N", "4a", 0.0788, 0.622, 0.3821], ["N", "4a", 0.0852, 0.1276, 0.3844]], "relaxed_in": "r²SCAN", "starting_structure": "a calculated one from the Materials Project"}, "ground_state": {"method": "r²SCAN", "program": "dft", "energy_above_hull_meV_per_atom": 0, "magnetic_order": "none"}, "notes_on_the_results": {"notes": ["Every transition is moved up by 0.69 eV, which makes the least direct gap 2.27 eV, as in HSE06. That is also its band gap.", "The transition across r²SCAN's least direct gap, at Γ, is allowed: its Kane energy 2|p|²/m is 2.9 eV, as a mean over polarisations (0.00 along a, 0.00 along b and 8.6 along c). Another strong transition lies only 0.11 eV higher, and isn't counted.", "Some polarisation reaches 1 per μm at 2.28 eV, and at 2.41 eV all of them do, a spread of 0.13 eV. By axis, it is first reached at 2.38 eV along a, 2.41 eV along b and 2.28 eV along c.", "Up to 9 eV, the mean ε₂, smoothed, has peaks of 5.4 at 5.6 eV and 5.9 at 7.5 eV.", "The mean index rises by 0.1797 from 656 to 486 nm, for an Abbe number of 8.0, which doesn't count, since the crystal absorbs at or near those wavelengths.", "Sunlight (AM1.5G) offers 9.4 mA/cm² above the band gap of 2.27 eV, of which a film 500 nm thick on a mirror, with no reflection at its front, absorbs 8.6. With only the radiative loss of a perfect absorber with that gap, a film's efficiency would be 15.5%."]}, "run_times": {"this_property": ["HSE06 single point (16 atoms, 54 k-points): 27 s on 16 vCPUs (AMD EPYC).", "r²SCAN single point with independent-particle optics, 2 runs (16 atoms, 72 k-points): 30 s (1 k-point for the optics, 24 empty bands) and 3.6 min (49 empty bands) on 4 vCPUs.", "Together these used 24 vCPU-minutes."]}}